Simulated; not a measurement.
{"formula": "BaTl2", "space_group": "P6_3/mmc", "property": "Seebeck coefficient against doping and temperature", "of": {"carriers": "holes"}, "method": {"name": "Boltzmann equation at a constant relaxation time, on HSE06's bands with spin–orbit coupling, as our own script fitted them to its levels and r²SCAN's", "program": "The DFT code and BoltzTraP2 26.3.1", "known_error": "In our tests on five undoped semimetals at 300 K, it had the wrong sign in two, and missed the measured coefficients by 8 to 79 μV/K, while it gave another, Fe₂VAl, a false gap of about 1 eV. In later tests with the DFT code on ScAs and WSi₂, whose bands overlap by over 1 eV, it had the right signs, and missed their small coefficients by up to 7 μV/K. Our only test on a doped crystal whose bands overlap by over 0.1 eV in r²SCAN was Cu₃SbSe₄, which is really a semiconductor, and there it missed measured coefficients by up to 370 μV/K. Our checks add no k-points between the lines that a note describes, so a value can occasionally be off by several times what they show, above all where many bands cross near an edge, as in a supercell."}, "notes": ["Each mass is that of one parabolic band with as many holes and the same conductivity or Seebeck coefficient. Those are of the holes alone, and count the undoped crystal's own among them.", "The values without an axis are for grains of all orientations side by side.", "While one sign of carrier conducts, the coefficient depends on how the relaxation time changes with energy, and not on its length. The second set of values has scattering in proportion to the density of states, which in doped crystals missed measurements by more, nearly always falling short, and sometimes had the wrong sign. Among undoped semimetals it had the measured sign in CoSi, NbP, NbAs, TaAs and ScAs, but on r²SCAN's bands not in Fe₂VAl.", "Doping only moves the Fermi level in the static crystal's bands, which is crude at 10²¹ per cm³. Phonon drag and polarons are left out, and whether the crystal can be so doped or so heated isn't calculated."], "caution": "Some of these results are doubtful; see the notes after them.", "values": {"net_doping_per_cm3": [1e+18, 1e+19, 1e+20, 1e+21], "seebeck_coefficient_microvolt_per_K": {"300 K": [-12, -10, 4, 8], "600 K": [-28, -26, -9, 18], "900 K": [-36, -35, -23, 25]}, "seebeck_coefficient_with_scattering_by_density_of_states_microvolt_per_K": {"300 K": [19, 19, 14, -10], "600 K": [23, 23, 22, -14], "900 K": [23, 23, 22, -14]}, "seebeck_coefficient_by_axis_microvolt_per_K": {"a": {"300 K": [2, 3, 10, 1], "600 K": [-12, -11, 3, 5], "900 K": [-23, -22, -12, 9]}, "c": {"300 K": [null, null, -25, 27], "600 K": [-76, -75, -51, 51], "900 K": [-73, -71, -54, 65]}}, "conductivity_over_relaxation_time_1e18_per_ohm_m_s": {"300 K": [37, 37, 37, 70], "600 K": [44, 44, 43, 67], "900 K": [53, 52, 51, 65]}, "conductivity_over_relaxation_time_by_axis_1e18_per_ohm_m_s": {"a": {"300 K": [43, 43, 45, 76], "600 K": [50, 50, 50, 73], "900 K": [58, 58, 58, 69]}, "c": {"300 K": [25, 25, 21, 58], "600 K": [33, 32, 29, 57], "900 K": [41, 41, 39, 56]}}, "undoped_seebeck_coefficient_microvolt_per_K": {"300 K": -12, "600 K": -28, "900 K": -37}, "undoped_seebeck_coefficient_with_scattering_by_density_of_states_microvolt_per_K": {"300 K": 19, "600 K": 23, "900 K": 23}, "undoped_seebeck_coefficient_by_axis_microvolt_per_K": {"a": {"300 K": 2, "600 K": -12, "900 K": -24}, "c": {"300 K": null, "600 K": -77, "900 K": -73}}, "undoped_conductivity_over_relaxation_time_1e18_per_ohm_m_s": {"300 K": 37, "600 K": 44, "900 K": 53}, "undoped_conductivity_over_relaxation_time_by_axis_1e18_per_ohm_m_s": {"a": {"300 K": 43, "600 K": 50, "900 K": 58}, "c": {"300 K": 25, "600 K": 33, "900 K": 41}}, "undoped_carriers_of_each_sign_per_cm3": {"300 K": 1e+20, "600 K": 1.6e+20, "900 K": 2.4e+20}, "fermi_level_below_the_valence_band_top_eV": {"300 K": [0.09, 0.09, 0.12, 0.4], "600 K": [0.1, 0.1, 0.13, 0.39], "900 K": [0.12, 0.12, 0.14, 0.37]}, "conductivity_mass_in_electron_masses": {"300 K": [0.16, 0.16, 0.19, 0.4], "600 K": [0.21, 0.21, 0.23, 0.42], "900 K": [0.26, 0.27, 0.28, 0.46]}, "seebeck_mass_in_electron_masses": {"300 K": [0.53, 0.53, 0.5, 0.28], "600 K": [0.57, 0.57, 0.57, 0.36], "900 K": [0.57, 0.57, 0.57, 0.44]}, "highest_power_factor_over_relaxation_time_1e10_W_per_m_K2_s": {"300 K": 2.4, "600 K": 4.6, "900 K": 4.3}, "doping_at_that_power_factor_per_cm3": {"300 K": 4e+20, "600 K": 6e+20, "900 K": 9e+20}, "seebeck_coefficient_at_that_power_factor_microvolt_per_K": {"300 K": 22, "600 K": 29, "900 K": 26}, "overlap_of_these_bands_eV": 0.37}, "structure": {"cell": {"a": 5.288, "c": 8.579}, "sites": [["Ba", "2b", 0, 0, 0.25], ["Tl", "4f", "1/3", "2/3", 0.0463]], "relaxed_in": "r²SCAN", "starting_structure": "a calculated one from the Materials Project"}, "ground_state": {"method": "r²SCAN", "program": "dft", "energy_above_hull_meV_per_atom": 0, "magnetic_order": "none"}, "notes_on_the_results": {"notes": ["The bands are r²SCAN's, corrected by a fit to HSE06's own levels at 38 k-points. Near the edges the fit misses a point that is left out of it by about 8 meV, on average.", "The bands have an overlap of 0.37 eV, against an overlap of 0.35 eV in r²SCAN with spin–orbit coupling. A narrow gap or an overlap can change much with the method, and these results with it.", "Within 0.3 eV of their top, the valence bands have maxima at a point near k = (0.08, 0.07, 0) (6 valleys). Here k is in the reciprocal axes of the conventional cell. Valleys with a barrier of under 15 meV between them count as one. Where two bands cross, the interpolation can make the crossing look like a valley.", "The sums count the calculated bands' states within 1.2 eV of the band edges, with BoltzTraP2's limit on the Fermi function's argument (fd._FD_XMAX) set to 60. For the second set, our script finds the mean squared velocity at each energy in bins of 0.005 meV, on up to eight randomly shifted k-meshes.", "BoltzTraP2 interpolated the bands from 1,081 k-points that symmetry leaves distinct, and misses further points in and around the overlap by about 2 meV. The crystal's lattice planes lie up to 8.6 Å apart, so each k-point near a band edge was put on a line of 20 across the zone, at right angles to those planes. As a check, the sums were repeated with lines of half as many, and with a Fourier series that is smoother from one line to the next, and on a coarser mesh of the interpolated bands, each time with other random shifts. That changes the given tables of Seebeck coefficients and conductivities by 4% or less, with a coefficient's size taken as at least 86 μV/K and at most 500. Any that it changes by over 5%, or doesn't give, is null, as is an axis's coefficient wherever its conductivity is. So is any mass or power factor that rests on one, or itself changes by over 10%, or whose best doping isn't settled.", "If the real crystal has a gap, even HSE06 may leave it too narrow or closed, since the structure was relaxed without one, which can move the bonds that set it.", "The undoped crystal's own electrons and holes change the coefficient by 10 μV/K or more up to 10²⁰ per cm³ at 300 K, up to 10²⁰ at 600 K and up to 10²¹ at 900 K, and the second set's often at heavier doping and lower temperature too. Those values, of which some even have their sign reversed, hang on the overlap, and on giving electrons and holes the same relaxation time.", "The undoped values hang on the overlap, and the coefficient above all on the assumption that electrons and holes have the same relaxation time. At 300, 600 and 900 K the two sets disagree even in its sign, so the bands alone don't settle it.", "The highest power factor is sought among the dopings of 10¹⁷ to 10²¹ per cm³ that give the coefficient the carriers' own sign, and leave the Fermi level within 0.5 eV of the overlap. At 300, 600 and 900 K its coefficient is under 100 μV/K in size, so the carriers' own conduction of heat would leave a poor thermoelectric.", "The remaining notes are on the crystal's structure and ground state.", "Spin–orbit coupling takes the ground state's density of states at the Fermi level from 0.12 to 0.09 per eV per atom."]}, "run_times": {"this_property": ["r²SCAN+SOC single point with band energies, 10 runs (6 atoms, 320 k-points): from 8 s (bands at 8 k-points) to 24 s (bands at 125 k-points) on 16 vCPUs (AMD EPYC), summing to 2.5 min.", "Gaussian-process model of a hybrid's correction to the bands, 3 runs: 2 s each on 4 vCPUs, summing to 6 s.", "HSE06+SOC single point with band energies, 2 runs (6 atoms, 48 k-points, light settings): 1.8 min (bands at 12 k-points) and 1.9 min (bands at 18 k-points) on 16 vCPUs (AMD EPYC).", "r²SCAN+SOC single point with band energies, 3 runs (6 atoms, 320 k-points, bands at 166 k-points): 33 to 44 s each on 16 vCPUs (Intel Xeon), summing to 1.8 min.", "BoltzTraP2, band interpolation and Boltzmann transport, 4 runs (6 atoms, 8 bands): from 35 s to 88 s (both of those: 1,081 irreducible k-points) on 4 vCPUs (AMD EPYC), summing to 4.6 min.", "BoltzTraP2, band interpolation and search for valleys (6 atoms, 8 bands, 589 irreducible k-points): 35 s on 4 vCPUs (AMD EPYC).", "Together these used 2.5 vCPU-hours."]}}